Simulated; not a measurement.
{"material": "amorphous Ge₄₅Se₅₅", "nominal_atomic_percent": {"Ge": 45.0, "Se": 55.0}, "how_its_cells_were_made": "A learned potential (a NEP) cooled 6 melts of about 100 atoms (starting temperature 1200 K) at 0.7 K/ps, under 0.3 GPa, and another, PET-MAD, annealed them. VASP, in r²SCAN+rVV10 without spin, then relaxed each glass's atoms and volume at 0 K. The melts were cooled under a load, which was chosen to bring six trial glasses near their measured densities. So fast a quench leaves more disorder than a real glass has, and the composition may really crystallise or unmix.", "cell": "Number 1 of 6. One cell's values scatter about the glass's.", "atoms_in_the_cell": {"Ge": 45, "Se": 55}, "structure": {"method": "A learned potential's quench, last relaxed in r²SCAN+rVV10 by our DFT code.", "cubic_cell_side_angstrom": 13.946, "positions_angstrom": {"Ge": [[11.1, 5.09, 9.73], [0.81, 5.88, 2.42], [1.16, 12.19, 1.38], [10.81, 8.41, 5.79], [4.52, 7.39, 6.56], [2.1, 8.66, 4.13], [7.9, 4.36, 8.08], [13.94, 2.75, 0.09], [6.6, 7.91, 4.16], [7.18, 0.4, 8.52], [13.23, 7.45, 12.13], [0.74, 5.72, 5.86], [12.84, 12.68, 13.85], [0.68, 4.51, 9.57], [2.38, 1.81, 3.33], [7.89, 2.22, 1.78], [13.91, 11.79, 3.57], [0.76, 13.22, 6.72], [9.94, 0.41, 13.41], [6.14, 10.47, 9.46], [0.59, 2.5, 6.42], [13.44, 2.03, 3.8], [7.93, 6.57, 11.18], [9.43, 0.16, 9.82], [10.31, 4.85, 3.34], [10.42, 12.65, 3.22], [13.14, 2.56, 11.55], [3.05, 13.56, 2.26], [3.75, 7.51, 10.14], [6.64, 8.73, 11.35], [10.51, 10.95, 8.57], [12.69, 9.59, 8.83], [8.96, 8.74, 4.12], [11.86, 4.25, 6.46], [5.6, 4.52, 2.42], [8.37, 3.41, 12.57], [5.14, 0.01, 9.94], [5.96, 0.37, 4.34], [3.16, 1.11, 12.97], [8.4, 11.53, 6.29], [1.21, 8.68, 0.37], [2.73, 11.55, 10.63], [13.28, 10.83, 11.93], [7.91, 7.99, 0.66], [1.84, 1.34, 9.73]], "Se": [[8.84, 6.14, 13.38], [5.39, 6.62, 8.61], [8.04, 0.71, 12.02], [2.15, 7.63, 6.7], [12.82, 8.62, 0.44], [12.99, 13.71, 4.85], [1.07, 10.6, 5.31], [4.55, 1.97, 11.21], [4.69, 2.52, 3.77], [13.64, 1.09, 8.27], [2.19, 4.81, 4.02], [5.38, 12.03, 11.35], [13.74, 7.6, 3.67], [1.32, 0.03, 11.93], [11.64, 9.19, 11.14], [2.4, 3.0, 0.3], [7.86, 3.79, 3.57], [2.44, 0.97, 5.78], [12.95, 6.16, 8.7], [10.1, 2.36, 0.88], [7.84, 9.81, 13.12], [9.16, 11.7, 10.39], [13.84, 11.66, 9.68], [11.06, 2.69, 4.56], [4.68, 7.75, 12.31], [7.0, 4.43, 10.58], [10.06, 5.93, 5.69], [8.85, 9.41, 7.38], [5.8, 5.89, 5.19], [7.47, 0.02, 2.34], [3.63, 9.69, 9.03], [2.51, 10.12, 1.65], [9.82, 8.12, 2.04], [5.29, 9.4, 5.5], [2.16, 5.92, 10.87], [11.84, 10.63, 3.28], [11.81, 0.32, 11.96], [5.86, 7.86, 1.87], [13.02, 4.57, 1.43], [13.21, 0.9, 1.51], [6.31, 3.12, 0.24], [4.43, 12.46, 3.81], [11.43, 4.38, 11.94], [6.67, 2.37, 7.3], [10.26, 12.28, 0.61], [10.29, 3.27, 8.4], [3.12, 13.26, 8.71], [2.28, 6.59, 0.7], [6.38, 12.55, 7.0], [2.05, 4.13, 7.53], [10.3, 12.77, 6.91], [9.64, 6.94, 9.56], [8.25, 11.11, 3.91], [4.5, 13.7, 0.36], [1.3, 9.2, 11.96]]}}, "density": {"method": "The volume that VASP's r²SCAN+rVV10 gave after the learned potential's quench.", "known_error": "It was about 4% under the measured density in 32 chalcogenide glasses and films.", "g_per_cm3": 4.66}, "thermal_conductivity": {"method": "Calculated by the harmonic theory of Allen and Feldman, in r²SCAN+rVV10 without spin, by our plane-wave PAW DFT code. That relaxed the cell's atoms again at its volume, to 0.003 eV/Å, and found its force constants by perturbation theory, at 300 eV and Γ. They were interpolated to 4×4×4 wavevectors, with the long-ranged forces of the Born charges. A mode's diffusivity sums its couplings to the others by the heat flux, and we gave that sum's delta function a Gaussian's standard deviation of 0.41 meV, which is four spacings of the lower half of the modes. The modes have Bose–Einstein statistics, and the structure is frozen at every temperature. Anharmonicity, the long free paths of sound waves, any electrons' heat and a film's interfaces are left out.", "known_error": "It usually reads low, and it failed its check on changes. For about 35 chalcogenide glasses and films at room temperature, it gave a median of about 0.75 of the measured value, and 0.6 to 1.15 for eight in ten. Most bulk selenides read about 0.7, as did Ge₂Sb₂Te₅, the best-measured film, while one laboratory's films and two Te-rich glasses mostly read high. It followed the changes among bulk Ge–Ga–Se glasses, but among like tellurides it did worse than assuming none. Other temperatures are unchecked, and many such glasses soften or crystallise below 600 K.", "at_300_k_w_per_m_k": 0.204, "along_x_y_and_z_at_300_k_w_per_m_k": [0.19, 0.201, 0.221], "by_temperature_w_per_m_k": {"100 K": 0.18, "150 K": 0.194, "200 K": 0.199, "250 K": 0.202, "300 K": 0.204, "400 K": 0.206, "500 K": 0.206, "600 K": 0.207}}, "dielectric_response": {"method": "Perturbation theory in r²SCAN+rVV10 by our DFT code, on one shifted k-point, with the ions' part from the harmonic modes at Γ. One soft mode can dominate that part in a cell.", "known_error": "These weren't checked against measurements, and defect levels in a quenched cell's gap can inflate them. In 99 chalcogenide cells the electronic constant was a median 6% above that of a method in VASP, and the static one 9%. In this cell, the program warned that the k-points may be too few for this response.", "electronic_dielectric_constant": 11.7, "static_dielectric_constant": 22.8, "mean_born_charges_e": {"Ge": 2.39, "Se": -1.95}}, "run_times": ["r²SCAN+rVV10 relaxation, perturbation theory with a field and Allen–Feldman sums in our DFT code (100 atoms): 894 s on 16 vCPUs (AMD EPYC)."]}